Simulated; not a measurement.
{"formula": "V12MnGe3", "space_group": "Pmmm", "property": "plasma frequency and Fermi velocity", "method": {"name": "r²SCAN", "program": "The DFT code and BoltzTraP2 26.3.1", "known_error": "In our tests on 28 metals, its plasma frequencies missed the measured ones by 13% in the median and were mostly too high, most of all in the magnets Fe and FeSn, at 1.7 and 2.6 times the measured."}, "notes": ["BoltzTraP2 interpolated the bands from 1160 irreducible k-points. The sums over the Fermi surface are at 300 K, without spin–orbit coupling. The plasma frequency is Drude's, unscreened. All electrons are taken to have one mean free path λ, which isn't calculated. Correlations that make electrons heavier are left out.", "These are the figures of the magnetic order that is given, and can change much with that order.", "The remaining notes are on the crystal's structure and ground state.", "r²SCAN can give a metal moments that are too large, or that the real one lacks, and can choose the wrong order."], "structure": {"cell": {"a": 4.724, "b": 4.716, "c": 9.444}, "sites": [["V", "2m", 0, 0.2552, 0], ["V", "2n", 0, 0.2483, 0.5], ["V", "2s", 0.5, 0, 0.1183], ["V", "2s", 0.5, 0, 0.3709], ["V", "4x", 0.2567, 0.5, 0.246], ["Mn", "1f", 0.5, 0.5, 0], ["Ge", "1h", 0.5, 0.5, 0.5], ["Ge", "2q", 0, 0, 0.2506]], "relaxed_in": "r²SCAN", "starting_structure": "a calculated one from the Alexandria database"}, "values": {"plasma_frequency_eV": 2.35, "rms_fermi_velocity_1e5_m_per_s": 1.88, "resistivity_times_mean_free_path_1e-16_ohm_m2": 18.2, "lowest_plasma_frequency_eV": 2.19, "highest_plasma_frequency_eV": 2.43, "resistivity_times_mean_free_path_along_best_axis_1e-16_ohm_m2": 17.3, "resistivity_times_mean_free_path_along_worst_axis_1e-16_ohm_m2": 19.9, "spin_polarisation_of_current_percent": -28}, "ground_state": {"method": "r²SCAN", "program": "dft", "energy_above_hull_meV_per_atom": 10, "magnetic_order": "ferrimagnetic"}, "notes_on_the_results": {"notes": ["The plasma frequency is 2.43 eV along a, 2.42 along b and 2.19 along c, with a root mean square of 2.35.", "The resistivity times λ is 17.3 × 10⁻¹⁶ Ω m² along a, 17.7 along b and 19.9 along c, with a harmonic mean of 18.2.", "The mean plasma frequency is 1.41 eV for the majority spin and 1.88 eV for the minority spin, which add in squares. In these sums the two spins have 0.32 and 0.47 states per eV and atom, with root-mean-square velocities of 1.76 and 1.95 × 10⁵ m/s. With one relaxation time, the current's spin polarisation is 28%, in favour of the minority spin."]}, "run_times": {"this_property": ["r²SCAN single point with band energies, 9 runs (16 atoms, 448 k-points, spin-polarised): from 40 s (bands at 80 k-points) to 93 s (bands at 320 k-points) on 16 vCPUs (AMD EPYC), summing to 9.7 min.", "BoltzTraP2, band interpolation and Boltzmann transport, 4 runs (16 atoms, 27 bands): from 7 s (80 irreducible k-points) to 14 s (1,160 irreducible k-points) on 4 vCPUs (AMD EPYC), summing to 36 s.", "Together these used 2.6 vCPU-hours."]}}